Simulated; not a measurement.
{"material": "TaIr₃ on AlAs(001)", "family": "metallic compounds on III–V and II–VI semiconductors", "design": {"semiconductor": "AlAs", "face": "(001)", "contact": "TaIr3"}, "name": "TaIr₃ on AlAs(001)", "semiconductor": "AlAs", "semiconductor_face": "(001)", "contact": "TaIr3", "contact_structure": "relaxed from COD 1538001", "contact_space_group": "Pm-3m", "spin": "none, so any magnetic order is left out", "terminating_element": null, "segregated_element": null, "method": "Periodic cells of alternating semiconductor and contact, each with two interfaces and its own orientation of the contact, which takes the strain. The learned potential PET-MAD chose each cell's endings and arrangement. Our DFT code then relaxed all but the semiconductor's middle in r²SCAN (PAW, 480 eV). A barrier joins r²SCAN's Fermi level to the bulk's HSE06 band edges through the electrostatic potential in that middle, with spin–orbit coupling in the valence edge. It and the interface energy are means of the cell's two interfaces. The interface energy is against the bulk semiconductor and the strained contact, whose strain energy is the learned potential's, at the chemical potentials given, which are in the middle of any range that is left free, and against the pure element for any added atoms. That with no reservoir has each cell at the potentials that favour it least, of those that the two crystals allow. A relaxation has settled once its forces are under 0.12 eV/Å and the next step promises under 0.03 eV, or once they are under 0.35 eV/Å and two steps have gained under 0.03 eV.", "check_against_measurements": {"summary": "This method failed its comparison with measurements on such contacts. Against 47 published barriers of cleanly laid contacts on III–V crystals, nearly all pure metals and two on an antimony-covered face, it was 0.30 eV off (root mean square), and 0.19 eV too low on average. The difference between two contacts on one crystal was 0.22 eV off, which is worse than the 0.17 eV of predicting none, though the difference between two semiconductors under one metal did beat that. These compounds, the ordered alloys and interface energies are unchecked. So these values are this method's, and aren't known to be a real contact's.", "properties": {}}, "notes": ["arsenic's chemical potential is against its layers as r²SCAN relaxed them, which lie much further apart than in grey arsenic", "every interface is clean and at 0 K; the search lets the outer 3 to 4 Å of each crystal mix, which for a reactive metal can take up most or all of the contact, as that may be only 11 Å thick", "the search is short and can miss the lowest arrangement, and the barriers have no image lowering or band bending", "the k-mesh is shifted to leave out the zone's centre, so states at a band's very edge aren't sampled; a negative barrier means that the Fermi level lies in the band, and its size is rough", "VASP supplied the band edges' small steps from the k-mesh to the true extrema, and the spin–orbit shift"], "electron_barrier_eV": 0.91, "hole_barrier_eV": 1.09, "hse06_band_gap_eV": 1.99, "interface_energy_J_per_m2": 1.16, "interface_energy_with_no_reservoir_J_per_m2": 1.87, "values_are": "means over the cells", "cells_without_a_result": 0, "barrier_standard_error_eV": 0.07, "barrier_standard_error_is": "from the 0.14 eV by which such a contact's cells usually scatter", "chemical_potentials_against_the_elements_eV": {"Al": -0.63, "As": -0.63, "Ta": -1.5, "Ir": -0.5}, "cells": [{"contact_face": "(100)", "contact_strains_percent": [3.0, 3.0], "area_angstrom2": 64.4, "formula": "Al38As34Ir45Ta12", "electron_barrier_eV": 0.87, "hole_barrier_eV": 1.12, "interface_energy_J_per_m2": 0.97, "rough_electron_barriers_at_the_semiconductors_upper_and_lower_faces_from_the_field_in_its_middle_eV": [0.79, 0.96], "k_mesh": [4, 4, 1], "largest_force_eV_per_angstrom": 0.059, "relaxation_settled": true, "thickest_mixed_layer_angstrom": 0.5, "contact_atoms": 57, "contact_atoms_over_3.6_angstrom_from_the_semiconductors": 29, "structure_from_the_learned_potential": {"lattice_angstrom": [[8.028, 0.0, 0.0], [0.0, 8.028, 0.0], [-2.667, -0.215, 38.215]], "species": ["Ir", "Ir", "Ir", "Ir", "Ta", "Ta", "Ta", "Ta", "Ir", "Ir", "Ir", "Ir", "Ir", "Ir", "Ir", "Ir", "As", "Al", "Al", "Al", "As", "Al", "Al", "As", "As", "As", "As", "Al", "Al", "Al", "Al", "As", "As", "As", "As", "Al", "Al", "Al", "Al", "As", "As", "As", "As", "Al", "Al", "Al", "Al", "As", "As", "As", "As", "Al", "Al", "Al", "Al", "As", "As", "As", "As", "Al", "Al", "Al", "Al", "As", "As", "As", "As", "Al", "Al", "Al", "Al", "As", "As", "As", "As", "Al", "Al", "Al", "Al", "As", "As", "As", "As", "Ir", "Al", "Al", "Al", "Al", "Al", "Ir", "Ir", "Ir", "Ir", "Ir", "Ir", "Ir", "Ir", "Ta", "Ta", "Ta", "Ta", "Ir", "Ir", "Ir", "Ir", "Ir", "Ir", "Ir", "Ir", "Ir", "Ir", "Ir", "Ir", "Ta", "Ta", "Ta", "Ta", "Ir", "Ir", "Ir", "Ir", "Ir", "Ir", "Ir", "Ir", "Ir", "Ir", "Ir", "Ir"], "cartesian_positions_angstrom": [[0.701, 6.25, -14.181], [4.629, 6.295, -14.181], [0.703, 2.21, -14.178], [4.635, 2.183, -14.143], [6.674, 4.236, -14.183], [2.668, 8.261, -14.17], [6.643, 8.253, -14.164], [2.642, 4.216, -14.144], [6.66, 6.246, -12.375], [4.651, 4.254, -12.353], [6.69, 2.225, -12.344], [0.636, 4.218, -12.311], [0.662, 8.251, -12.249], [2.662, 6.241, -12.24], [4.638, 8.227, -12.176], [2.656, 2.214, -12.093], [0.504, 6.162, -10.776], [6.659, 8.285, -10.752], [4.983, 6.046, -10.553], [2.652, 4.284, -10.697], [0.551, 2.303, -10.636], [2.645, 8.159, -10.617], [4.85, 2.394, -10.665], [5.723, 4.05, -8.841], [6.028, -0.236, -8.507], [2.086, 7.396, -8.311], [2.008, 4.806, -8.354], [7.826, 4.073, -7.317], [4.03, 4.117, -7.082], [4.095, 8.015, -7.035], [-0.03, 7.912, -7.069], [4.057, 6.045, -5.588], [3.993, 2.052, -5.715], [7.987, 5.933, -5.651], [8.032, 2.03, -5.818], [6.021, 2.007, -4.257], [6.021, 6.021, -4.257], [2.007, 2.007, -4.257], [2.007, 6.021, -4.257], [6.021, 4.014, -2.838], [6.021, 0.0, -2.838], [2.007, 4.014, -2.838], [2.007, 0.0, -2.838], [0.0, 0.0, -1.419], [0.0, 4.014, -1.419], [4.014, 0.0, -1.419], [4.014, 4.014, -1.419], [0.0, 2.007, 0.0], [0.0, 6.021, 0.0], [4.014, 2.007, 0.0], [4.014, 6.021, 0.0], [2.007, 6.021, 1.419], [2.007, 2.007, 1.419], [6.021, 6.021, 1.419], [6.021, 2.007, 1.419], [2.007, 0.0, 2.838], [2.007, 4.014, 2.838], [6.021, 0.0, 2.838], [6.021, 4.014, 2.838], [4.014, 4.014, 4.257], [4.014, 0.0, 4.257], [8.028, 4.014, 4.257], [8.028, 0.0, 4.257], [4.014, 6.037, 5.662], [4.014, 1.99, 5.662], [8.028, 6.023, 5.709], [8.028, 2.004, 5.709], [5.992, 6.059, 7.099], [5.991, 1.969, 7.099], [2.037, 1.968, 7.099], [2.037, 6.058, 7.099], [5.877, 4.014, 8.468], [2.152, 4.013, 8.468], [2.038, 8.026, 8.593], [5.99, 8.027, 8.594], [-0.001, 4.022, 9.514], [0.001, 0.005, 9.972], [4.013, 8.027, 10.097], [4.014, 4.015, 10.137], [-0.002, 2.211, 11.185], [0.004, 5.82, 11.188], [4.014, 6.03, 11.56], [4.014, 1.997, 11.558], [-0.0, 8.028, 12.53], [6.104, 6.113, 12.913], [6.102, 1.921, 12.912], [1.922, 1.926, 12.913], [1.922, 6.11, 12.916], [-0.004, 4.019, 13.013], [4.011, 2.037, 14.427], [4.013, 5.997, 14.426], [6.054, 4.018, 14.487], [1.964, 4.018, 14.49], [1.942, 8.031, 14.574], [6.077, 8.031, 14.576], [-0.004, 6.104, 14.61], [-0.003, 1.931, 14.607], [4.006, 0.003, 16.263], [4.009, 4.019, 16.312], [8.019, 4.016, 16.33], [-0.004, 8.035, 16.442], [2.044, 2.021, 16.399], [5.972, 6.006, 16.4], [5.974, 2.024, 16.399], [2.046, 6.01, 16.399], [-0.004, 6.007, 18.306], [-0.004, 2.027, 18.309], [4.009, 6.026, 18.316], [4.011, 2.008, 18.314], [2.008, 4.02, 18.312], [2.018, 0.006, 18.328], [6.01, 4.019, 18.318], [6.0, 0.006, 18.323], [-0.002, 4.022, 20.208], [-0.013, 8.031, 20.187], [4.002, 4.019, 20.205], [4.013, 8.036, 20.209], [1.998, 6.019, 20.221], [2.001, 2.017, 20.22], [6.015, 6.024, 20.219], [6.014, 2.01, 20.222], [-0.005, 6.028, 22.122], [-0.0, 2.008, 22.124], [4.012, 6.029, 22.131], [4.011, 2.008, 22.139], [1.994, 4.019, 22.146], [1.997, 0.012, 22.117], [6.021, 4.021, 22.126], [6.022, 0.004, 22.131]]}, "structure_relaxed_in_r2scan": {"lattice_angstrom": [[8.028, 0.0, 0.0], [0.0, 8.028, 0.0], [-2.559, -0.329, 38.225]], "species": ["Ir", "Ir", "Ir", "Ir", "Ta", "Ta", "Ta", "Ta", "Ir", "Ir", "Ir", "Ir", "Ir", "Ir", "Ir", "Ir", "As", "Al", "Al", "Al", "As", "Al", "Al", "As", "As", "As", "As", "Al", "Al", "Al", "Al", "As", "As", "As", "As", "Al", "Al", "Al", "Al", "As", "As", "As", "As", "Al", "Al", "Al", "Al", "As", "As", "As", "As", "Al", "Al", "Al", "Al", "As", "As", "As", "As", "Al", "Al", "Al", "Al", "As", "As", "As", "As", "Al", "Al", "Al", "Al", "As", "As", "As", "As", "Al", "Al", "Al", "Al", "As", "As", "As", "As", "Ir", "Al", "Al", "Al", "Al", "Al", "Ir", "Ir", "Ir", "Ir", "Ir", "Ir", "Ir", "Ir", "Ta", "Ta", "Ta", "Ta", "Ir", "Ir", "Ir", "Ir", "Ir", "Ir", "Ir", "Ir", "Ir", "Ir", "Ir", "Ir", "Ta", "Ta", "Ta", "Ta", "Ir", "Ir", "Ir", "Ir", "Ir", "Ir", "Ir", "Ir", "Ir", "Ir", "Ir", "Ir"], "cartesian_positions_angstrom": [[0.547, 6.374, -14.242], [4.551, 6.379, -14.236], [0.592, 2.315, -14.229], [4.536, 2.353, -14.201], [6.54, 4.351, -14.224], [2.555, 8.383, -14.231], [6.55, 8.36, -14.208], [2.565, 4.32, -14.189], [6.566, 6.34, -12.382], [4.577, 4.391, -12.322], [6.603, 2.337, -12.393], [0.547, 4.331, -12.39], [0.543, 8.359, -12.3], [2.525, 6.364, -12.401], [4.535, 8.37, -12.346], [2.536, 2.33, -12.188], [0.446, 6.266, -10.815], [6.462, 8.352, -10.819], [5.538, 5.594, -10.242], [2.614, 4.457, -10.793], [0.456, 2.418, -10.702], [2.637, 8.203, -10.73], [4.741, 2.483, -10.753], [5.84, 3.743, -8.655], [6.03, -0.368, -8.554], [2.119, 7.401, -8.364], [2.064, 4.822, -8.389], [7.924, 4.008, -7.246], [4.049, 4.104, -7.053], [4.113, 7.984, -7.06], [-0.011, 7.869, -7.124], [4.056, 6.044, -5.583], [3.994, 2.023, -5.711], [7.997, 5.923, -5.651], [8.054, 1.965, -5.793], [6.021, 2.007, -4.257], [6.021, 6.021, -4.257], [2.007, 2.007, -4.257], [2.007, 6.021, -4.257], [6.021, 4.014, -2.838], [6.021, 0.0, -2.838], [2.007, 4.014, -2.838], [2.007, 0.0, -2.838], [0.0, 0.0, -1.419], [0.0, 4.014, -1.419], [4.014, 0.0, -1.419], [4.014, 4.014, -1.419], [0.0, 2.007, 0.0], [0.0, 6.021, 0.0], [4.014, 2.007, 0.0], [4.014, 6.021, 0.0], [2.007, 6.021, 1.419], [2.007, 2.007, 1.419], [6.021, 6.021, 1.419], [6.021, 2.007, 1.419], [2.007, 0.0, 2.838], [2.007, 4.014, 2.838], [6.021, 0.0, 2.838], [6.021, 4.014, 2.838], [4.014, 4.014, 4.257], [4.014, 0.0, 4.257], [8.028, 4.014, 4.257], [8.028, 0.0, 4.257], [4.012, 6.036, 5.659], [4.012, 1.992, 5.659], [8.025, 6.024, 5.708], [8.026, 2.004, 5.708], [5.987, 6.056, 7.11], [5.987, 1.976, 7.109], [2.036, 1.976, 7.109], [2.036, 6.056, 7.109], [5.874, 4.016, 8.475], [2.143, 4.016, 8.477], [2.042, 8.03, 8.594], [5.98, 8.03, 8.595], [-0.006, 4.018, 9.556], [-0.003, 0.005, 9.964], [4.01, 8.032, 10.117], [4.009, 4.019, 10.145], [-0.006, 2.204, 11.192], [-0.004, 5.834, 11.191], [4.008, 6.03, 11.555], [4.007, 2.007, 11.555], [-0.003, 8.033, 12.523], [6.092, 6.098, 12.928], [6.091, 1.944, 12.926], [1.924, 1.946, 12.928], [1.923, 6.096, 12.927], [-0.006, 4.02, 13.008], [4.008, 2.028, 14.466], [4.007, 6.012, 14.466], [6.046, 4.02, 14.52], [1.967, 4.021, 14.52], [1.957, 8.034, 14.599], [6.056, 8.035, 14.6], [-0.007, 6.098, 14.621], [-0.008, 1.943, 14.62], [4.007, 0.007, 16.243], [4.005, 4.021, 16.285], [8.021, 4.02, 16.338], [-0.007, 8.035, 16.413], [2.031, 2.024, 16.417], [5.982, 6.019, 16.418], [5.985, 2.023, 16.421], [2.034, 6.019, 16.417], [-0.007, 6.025, 18.297], [-0.004, 2.018, 18.299], [4.006, 6.028, 18.322], [4.006, 2.014, 18.32], [2.011, 4.022, 18.298], [2.003, 0.009, 18.319], [6.004, 4.021, 18.302], [6.013, 0.006, 18.322], [-0.009, 4.024, 20.178], [-0.006, 8.031, 20.175], [4.01, 4.018, 20.187], [4.009, 8.038, 20.188], [1.997, 6.027, 20.194], [2.003, 2.017, 20.198], [6.012, 6.025, 20.195], [6.012, 2.017, 20.194], [-0.008, 6.02, 22.102], [-0.004, 2.021, 22.096], [4.006, 6.02, 22.092], [4.008, 2.022, 22.114], [1.998, 4.022, 22.096], [1.997, 0.012, 22.097], [6.018, 4.019, 22.089], [6.018, 0.006, 22.081]]}}, {"contact_face": "(100)", "contact_strains_percent": [3.0, 3.0], "area_angstrom2": 80.6, "formula": "Al42As41Ir55Ta16", "electron_barrier_eV": 0.95, "hole_barrier_eV": 1.05, "interface_energy_J_per_m2": 1.04, "rough_electron_barriers_at_the_semiconductors_upper_and_lower_faces_from_the_field_in_its_middle_eV": [1.04, 0.86], "k_mesh": [4, 4, 1], "largest_force_eV_per_angstrom": 0.053, "relaxation_settled": true, "thickest_mixed_layer_angstrom": 0.4, "contact_atoms": 71, "contact_atoms_over_3.6_angstrom_from_the_semiconductors": 35, "structure_from_the_learned_potential": {"lattice_angstrom": [[4.014, 8.028, 0.0], [-8.028, 4.014, 0.0], [2.764, 1.822, 36.089]], "species": ["Ir", "Ta", "Ir", "Ir", "Ir", "Ta", "Ir", "Ta", "Ta", "Ta", "Ir", "Ir", "Ir", "Ir", "Ir", "Ir", "Ir", "Ir", "Ir", "Ir", "Al", "As", "Al", "Al", "As", "Al", "Al", "As", "Al", "Al", "As", "As", "As", "As", "As", "Al", "Al", "Al", "Al", "Al", "As", "As", "As", "As", "As", "Al", "Al", "Al", "Al", "Al", "As", "As", "As", "As", "As", "Al", "Al", "Al", "Al", "Al", "As", "As", "As", "As", "As", "Al", "Al", "Al", "Al", "Al", "As", "As", "As", "As", "As", "Al", "Al", "Al", "Al", "Al", "As", "As", "As", "As", "As", "Al", "Al", "Al", "Al", "Al", "As", "As", "As", "As", "As", "Ta", "As", "Al", "Al", "Al", "Al", "Al", "As", "As", "Ir", "Ir", "Ir", "Ir", "Ir", "Ir", "Ir", "Ir", "Ir", "Ir", "Ta", "Ta", "Ta", "Ta", "Ta", "Ir", "Ir", "Ir", "Ir", "Ir", "Ir", "Ir", "Ir", "Ir", "Ir", "Ir", "Ir", "Ir", "Ir", "Ir", "Ta", "Ta", "Ta", "Ta", "Ta", "Ir", "Ir", "Ir", "Ir", "Ir", "Ir", "Ir", "Ir", "Ir", "Ir", "Ir", "Ir", "Ir", "Ir", "Ir"], "cartesian_positions_angstrom": [[-3.815, 5.529, -14.164], [-4.208, 2.71, -14.179], [-0.576, 7.906, -14.127], [-1.379, 2.301, -14.109], [-3.046, 11.145, -14.105], [-3.427, 8.332, -14.151], [1.804, 4.745, -14.098], [-0.978, 5.095, -14.13], [-6.627, 5.923, -14.121], [2.228, 7.519, -14.101], [-2.227, 6.712, -12.282], [-2.632, 3.9, -12.263], [-1.772, 9.545, -12.262], [-5.38, 4.313, -12.254], [1.009, 9.159, -12.22], [-5.027, 7.114, -12.205], [0.196, 3.492, -12.113], [0.568, 6.32, -12.102], [-0.169, 0.735, -12.117], [-4.585, 9.92, -12.08], [-0.645, 7.924, -10.683], [1.796, 4.713, -10.682], [-2.93, 11.149, -10.654], [2.217, 7.566, -10.655], [-3.822, 5.575, -10.647], [-3.285, 8.325, -10.655], [-1.141, 5.119, -10.612], [-4.21, 2.627, -10.6], [-1.45, 2.295, -10.496], [-6.553, 5.84, -10.42], [-1.78, 3.927, -8.556], [-1.989, 7.939, -8.562], [-6.229, 4.074, -8.513], [-6.038, 7.639, -8.496], [1.996, 8.272, -8.427], [-4.007, 4.007, -7.304], [-3.982, 7.98, -7.129], [-0.013, 8.097, -7.097], [3.934, 8.037, -7.014], [0.054, 4.009, -7.016], [-0.007, 10.107, -5.711], [-4.012, 5.965, -5.736], [-4.023, 9.989, -5.691], [0.006, 2.011, -5.612], [0.007, 6.062, -5.686], [2.007, 6.021, -4.257], [-2.007, 2.007, -4.257], [-2.007, 6.021, -4.257], [-2.007, 10.034, -4.257], [-6.021, 6.021, -4.257], [2.007, 8.028, -2.838], [-2.007, 4.014, -2.838], [-2.007, 8.028, -2.838], [-6.021, 4.014, -2.838], [2.007, 4.014, -2.838], [-4.014, 8.028, -1.419], [4.014, 8.028, -1.419], [0.0, 4.014, -1.419], [0.0, 8.028, -1.419], [-4.014, 4.014, -1.419], [-4.014, 10.034, 0.0], [0.0, 2.007, 0.0], [0.0, 6.021, 0.0], [-4.014, 2.007, 0.0], [-4.014, 6.021, 0.0], [-2.007, 6.021, 1.419], [-2.007, 10.034, 1.419], [-6.021, 6.021, 1.419], [2.007, 6.021, 1.419], [-2.007, 2.007, 1.419], [-2.007, 8.028, 2.838], [-6.021, 4.014, 2.838], [2.007, 4.014, 2.838], [2.007, 8.028, 2.838], [-2.007, 4.014, 2.838], [0.0, 4.014, 4.257], [0.0, 8.028, 4.257], [-4.014, 4.014, 4.257], [-4.014, 8.028, 4.257], [0.0, 0.0, 4.257], [0.035, 6.018, 5.695], [-4.039, 2.018, 5.78], [-4.053, 6.012, 5.701], [-3.93, 10.0, 5.644], [-0.068, 2.039, 5.631], [2.11, 5.906, 7.029], [-6.134, 6.066, 7.071], [-2.0, 5.998, 7.093], [-1.989, 2.036, 7.18], [-2.047, 10.04, 7.244], [2.531, 7.898, 8.393], [-2.118, 4.058, 8.49], [-6.952, 4.158, 8.488], [-5.73, 7.991, 8.556], [-1.982, 7.946, 8.594], [-3.847, 7.808, 10.513], [-4.247, 4.909, 10.745], [-1.449, 4.522, 10.752], [1.823, 7.033, 10.758], [-7.03, 5.239, 10.806], [1.337, 4.112, 10.795], [-1.007, 7.504, 10.826], [-2.006, 1.769, 10.851], [-3.336, 10.439, 10.893], [0.166, 5.758, 12.217], [-2.677, 6.176, 12.302], [-0.248, 2.885, 12.312], [-5.446, 6.545, 12.352], [-5.049, 9.312, 12.378], [3.38, 8.121, 12.398], [-3.057, 3.351, 12.444], [0.564, 8.558, 12.445], [-5.843, 3.712, 12.451], [-2.259, 8.908, 12.492], [-1.428, 4.526, 14.266], [1.727, 6.941, 14.303], [-7.057, 5.319, 14.312], [-3.86, 7.727, 14.321], [-0.622, 10.155, 14.324], [1.341, 4.139, 14.277], [-1.041, 7.273, 14.3], [-1.821, 1.724, 14.305], [-4.257, 4.96, 14.315], [-3.464, 10.559, 14.332], [-5.476, 6.544, 16.221], [0.161, 5.725, 16.228], [-2.247, 8.933, 16.218], [3.365, 8.146, 16.218], [-3.044, 3.335, 16.213], [-2.642, 6.124, 16.226], [-5.066, 9.344, 16.215], [0.567, 8.533, 16.217], [-5.861, 3.731, 16.221], [-0.245, 2.938, 16.215], [-3.857, 7.743, 18.126], [1.77, 6.938, 18.132], [-0.646, 10.149, 18.128], [-7.071, 5.336, 18.128], [-1.448, 4.529, 18.138], [-4.262, 4.926, 18.136], [1.368, 4.125, 18.142], [-1.042, 7.336, 18.14], [-3.453, 10.543, 18.13], [-1.848, 1.725, 18.135], [-5.466, 6.534, 20.055], [0.168, 5.739, 20.049], [-2.26, 8.951, 20.052], [3.376, 8.148, 20.048], [-3.061, 3.322, 20.054], [-2.668, 6.137, 20.051], [-5.051, 9.35, 20.058], [0.567, 8.546, 20.049], [-5.872, 3.731, 20.054], [-0.225, 2.914, 20.053]]}, "structure_relaxed_in_r2scan": {"lattice_angstrom": [[4.014, 8.028, 0.0], [-8.028, 4.014, 0.0], [2.757, 1.82, 36.041]], "species": ["Ir", "Ta", "Ir", "Ir", "Ir", "Ta", "Ir", "Ta", "Ta", "Ta", "Ir", "Ir", "Ir", "Ir", "Ir", "Ir", "Ir", "Ir", "Ir", "Ir", "Al", "As", "Al", "Al", "As", "Al", "Al", "As", "Al", "Al", "As", "As", "As", "As", "As", "Al", "Al", "Al", "Al", "Al", "As", "As", "As", "As", "As", "Al", "Al", "Al", "Al", "Al", "As", "As", "As", "As", "As", "Al", "Al", "Al", "Al", "Al", "As", "As", "As", "As", "As", "Al", "Al", "Al", "Al", "Al", "As", "As", "As", "As", "As", "Al", "Al", "Al", "Al", "Al", "As", "As", "As", "As", "As", "Al", "Al", "Al", "Al", "Al", "As", "As", "As", "As", "As", "Ta", "As", "Al", "Al", "Al", "Al", "Al", "As", "As", "Ir", "Ir", "Ir", "Ir", "Ir", "Ir", "Ir", "Ir", "Ir", "Ir", "Ta", "Ta", "Ta", "Ta", "Ta", "Ir", "Ir", "Ir", "Ir", "Ir", "Ir", "Ir", "Ir", "Ir", "Ir", "Ir", "Ir", "Ir", "Ir", "Ir", "Ta", "Ta", "Ta", "Ta", "Ta", "Ir", "Ir", "Ir", "Ir", "Ir", "Ir", "Ir", "Ir", "Ir", "Ir", "Ir", "Ir", "Ir", "Ir", "Ir"], "cartesian_positions_angstrom": [[-3.823, 5.518, -14.162], [-4.207, 2.711, -14.174], [-0.577, 7.907, -14.126], [-1.382, 2.311, -14.104], [-3.027, 11.153, -14.11], [-3.418, 8.337, -14.151], [1.813, 4.716, -14.104], [-0.968, 5.094, -14.134], [-6.63, 5.918, -14.116], [2.232, 7.523, -14.099], [-2.221, 6.693, -12.287], [-2.639, 3.903, -12.267], [-1.77, 9.554, -12.261], [-5.372, 4.323, -12.244], [1.008, 9.158, -12.205], [-5.012, 7.117, -12.204], [0.207, 3.5, -12.103], [0.584, 6.303, -12.116], [-0.164, 0.726, -12.116], [-4.596, 9.914, -12.094], [-0.644, 7.907, -10.691], [1.806, 4.696, -10.686], [-2.941, 11.146, -10.64], [2.214, 7.576, -10.652], [-3.817, 5.567, -10.628], [-3.262, 8.329, -10.669], [-1.137, 5.101, -10.607], [-4.209, 2.609, -10.573], [-1.438, 2.295, -10.486], [-6.567, 5.825, -10.389], [-1.799, 3.932, -8.557], [-1.989, 7.936, -8.558], [-6.219, 4.078, -8.511], [-6.043, 7.651, -8.487], [1.999, 8.214, -8.412], [-4.012, 4.011, -7.295], [-3.976, 7.998, -7.123], [-0.013, 8.104, -7.095], [3.947, 8.034, -7.013], [0.035, 4.023, -7.013], [-0.007, 10.11, -5.709], [-4.016, 5.97, -5.739], [-4.018, 9.995, -5.678], [0.007, 2.013, -5.615], [0.001, 6.072, -5.678], [2.007, 6.021, -4.257], [-2.007, 2.007, -4.257], [-2.007, 6.021, -4.257], [-2.007, 10.034, -4.257], [-6.021, 6.021, -4.257], [2.007, 8.028, -2.838], [-2.007, 4.014, -2.838], [-2.007, 8.028, -2.838], [-6.021, 4.014, -2.838], [2.007, 4.014, -2.838], [-4.014, 8.028, -1.419], [4.014, 8.028, -1.419], [0.0, 4.014, -1.419], [0.0, 8.028, -1.419], [-4.014, 4.014, -1.419], [-4.014, 10.034, 0.0], [0.0, 2.007, 0.0], [0.0, 6.021, 0.0], [-4.014, 2.007, 0.0], [-4.014, 6.021, 0.0], [-2.007, 6.021, 1.419], [-2.007, 10.034, 1.419], [-6.021, 6.021, 1.419], [2.007, 6.021, 1.419], [-2.007, 2.007, 1.419], [-2.007, 8.028, 2.838], [-6.021, 4.014, 2.838], [2.007, 4.014, 2.838], [2.007, 8.028, 2.838], [-2.007, 4.014, 2.838], [0.0, 4.014, 4.257], [0.0, 8.028, 4.257], [-4.014, 4.014, 4.257], [-4.014, 8.028, 4.257], [0.0, 0.0, 4.257], [0.026, 6.021, 5.691], [-4.032, 2.021, 5.776], [-4.048, 6.012, 5.699], [-3.925, 10.004, 5.639], [-0.062, 2.036, 5.619], [2.11, 5.909, 7.02], [-6.13, 6.069, 7.067], [-2.004, 5.993, 7.109], [-1.974, 2.038, 7.174], [-2.042, 10.048, 7.242], [2.546, 7.895, 8.388], [-2.059, 4.045, 8.495], [-6.96, 4.177, 8.49], [-5.727, 7.993, 8.547], [-1.952, 7.965, 8.588], [-3.842, 7.812, 10.496], [-4.284, 4.902, 10.756], [-1.448, 4.53, 10.757], [1.831, 7.028, 10.776], [-7.062, 5.246, 10.821], [1.33, 4.114, 10.786], [-1.002, 7.52, 10.821], [-2.037, 1.784, 10.848], [-3.328, 10.42, 10.882], [0.164, 5.759, 12.247], [-2.688, 6.178, 12.298], [-0.258, 2.893, 12.336], [-5.445, 6.552, 12.378], [-5.04, 9.297, 12.393], [3.38, 8.118, 12.421], [-3.056, 3.366, 12.457], [0.566, 8.557, 12.446], [-5.858, 3.722, 12.466], [-2.279, 8.902, 12.492], [-1.439, 4.53, 14.28], [1.723, 6.942, 14.306], [-7.05, 5.319, 14.312], [-3.855, 7.727, 14.311], [-0.634, 10.15, 14.315], [1.344, 4.143, 14.272], [-1.054, 7.29, 14.293], [-1.828, 1.729, 14.302], [-4.272, 4.949, 14.314], [-3.468, 10.562, 14.331], [-5.48, 6.539, 16.216], [0.16, 5.728, 16.215], [-2.248, 8.932, 16.215], [3.361, 8.148, 16.207], [-3.044, 3.328, 16.203], [-2.65, 6.125, 16.216], [-5.066, 9.335, 16.21], [0.561, 8.535, 16.208], [-5.868, 3.732, 16.215], [-0.254, 2.938, 16.209], [-3.86, 7.739, 18.103], [1.768, 6.934, 18.109], [-0.65, 10.148, 18.109], [-7.073, 5.333, 18.106], [-1.45, 4.528, 18.112], [-4.268, 4.93, 18.114], [1.361, 4.125, 18.117], [-1.043, 7.335, 18.114], [-3.457, 10.546, 18.108], [-1.851, 1.721, 18.118], [-5.468, 6.535, 20.033], [0.164, 5.733, 20.023], [-2.267, 8.944, 20.02], [3.38, 8.143, 20.026], [-3.058, 3.322, 20.023], [-2.671, 6.134, 20.018], [-5.057, 9.344, 20.024], [0.562, 8.543, 20.024], [-5.875, 3.73, 20.026], [-0.232, 2.914, 20.029]]}}, {"contact_face": "(110)", "contact_strains_percent": [3.0, -2.9], "area_angstrom2": 64.4, "formula": "Al36As28Ir42Ta12", "electron_barrier_eV": 0.8, "hole_barrier_eV": 1.19, "interface_energy_J_per_m2": 1.31, "rough_electron_barriers_at_the_semiconductors_upper_and_lower_faces_from_the_field_in_its_middle_eV": [1.02, 0.58], "k_mesh": [6, 2, 1], "largest_force_eV_per_angstrom": 0.044, "relaxation_settled": true, "thickest_mixed_layer_angstrom": 0.0, "contact_atoms": 54, "contact_atoms_over_3.6_angstrom_from_the_semiconductors": 30, "structure_from_the_learned_potential": {"lattice_angstrom": [[4.014, 4.014, 0.0], [-8.028, 8.028, 0.0], [-0.92, -3.041, 34.172]], "species": ["Ir", "Ir", "Ir", "Ir", "Ir", "Ir", "Ta", "Ta", "Ir", "Ta", "Ir", "Ir", "Ir", "Ir", "Ir", "Ir", "Ir", "Ir", "Al", "Al", "Al", "Al", "Al", "Al", "As", "As", "As", "As", "Al", "Al", "Al", "Al", "As", "As", "As", "As", "Al", "Al", "Al", "Al", "As", "As", "As", "As", "Al", "Al", "Al", "Al", "As", "As", "As", "As", "Al", "Al", "Al", "Al", "As", "As", "As", "As", "Al", "Al", "Al", "Al", "As", "As", "As", "As", "Al", "Al", "Al", "Al", "As", "As", "As", "As", "Al", "Al", "Al", "Al", "Al", "Al", "Ir", "Ir", "Ir", "Ir", "Ir", "Ir", "Ir", "Ta", "Ir", "Ir", "Ta", "Ta", "Ir", "Ir", "Ir", "Ir", "Ir", "Ir", "Ta", "Ta", "Ta", "Ir", "Ir", "Ir", "Ir", "Ir", "Ir", "Ir", "Ir", "Ir", "Ta", "Ta", "Ta", "Ir", "Ir", "Ir"], "cartesian_positions_angstrom": [[-4.076, 10.062, -14.297], [-3.414, 5.348, -14.279], [-0.753, 2.687, -14.281], [1.27, 4.713, -14.22], [-1.383, 7.377, -14.221], [-6.093, 8.046, -14.222], [-3.721, 7.718, -12.974], [1.622, 2.386, -12.929], [3.592, 4.351, -12.948], [-1.084, 5.014, -12.9], [-1.754, 9.705, -12.925], [-3.047, 3.055, -12.901], [-4.107, 10.002, -11.514], [-3.424, 5.476, -11.489], [-0.601, 2.673, -11.48], [-6.114, 8.017, -11.388], [-1.328, 7.4, -11.282], [1.236, 4.78, -11.267], [3.601, 4.302, -10.449], [-2.95, 3.096, -10.371], [-1.783, 9.795, -10.306], [-3.766, 7.741, -10.254], [-1.115, 5.182, -10.155], [1.684, 2.237, -10.128], [-6.057, 8.062, -8.7], [-1.812, 7.976, -8.643], [1.817, 4.165, -8.631], [-2.001, 3.957, -8.288], [-3.978, 8.035, -7.238], [3.947, 4.005, -7.227], [-4.0, 4.061, -6.977], [0.002, 3.958, -6.978], [0.025, 1.919, -5.676], [-0.004, 6.018, -5.648], [-4.034, 6.106, -5.688], [-4.017, 10.032, -5.778], [-2.007, 10.034, -4.257], [2.007, 2.007, -4.257], [-2.007, 2.007, -4.257], [-2.007, 6.021, -4.257], [-6.021, 8.028, -2.838], [2.007, 4.014, -2.838], [-2.007, 4.014, -2.838], [-2.007, 8.028, -2.838], [0.0, 8.028, -1.419], [-4.014, 8.028, -1.419], [0.0, 0.0, -1.419], [0.0, 4.014, -1.419], [-4.014, 6.021, 0.0], [-4.014, 10.034, 0.0], [0.0, 2.007, 0.0], [0.0, 6.021, 0.0], [-2.007, 2.007, 1.419], [-2.007, 6.021, 1.419], [-2.007, 10.034, 1.419], [2.007, 2.007, 1.419], [-2.007, 4.014, 2.838], [-2.007, 8.028, 2.838], [-6.021, 8.028, 2.838], [2.007, 4.014, 2.838], [0.0, 0.0, 4.257], [0.0, 4.014, 4.257], [-4.014, 4.014, 4.257], [-4.014, 8.028, 4.257], [-0.089, 2.045, 5.704], [0.088, 5.983, 5.705], [-3.969, 6.006, 5.678], [-4.055, 10.047, 5.677], [-6.019, 6.023, 7.021], [1.92, 2.07, 7.059], [-1.92, 5.96, 7.063], [2.006, 6.02, 7.285], [-6.158, 8.064, 8.348], [-1.863, 7.996, 8.349], [-2.009, 4.078, 8.726], [2.032, 3.944, 8.722], [0.014, 4.002, 10.188], [-5.162, 9.223, 10.267], [-2.799, 6.79, 10.276], [-0.719, 8.65, 10.419], [-7.258, 7.377, 10.427], [2.021, 6.005, 10.497], [2.471, 3.627, 11.341], [-2.433, 4.364, 11.347], [0.38, 1.745, 11.58], [-0.348, 6.26, 11.579], [-3.033, 9.067, 11.616], [-4.947, 6.958, 11.613], [2.025, 6.006, 13.006], [0.021, 3.999, 12.991], [-7.316, 7.382, 13.031], [-0.675, 8.643, 13.032], [-5.365, 9.338, 13.029], [-2.628, 6.688, 13.038], [-2.317, 4.319, 14.312], [2.355, 3.679, 14.308], [-2.985, 9.023, 14.38], [-5.008, 7.003, 14.378], [0.333, 1.654, 14.389], [-0.297, 6.34, 14.384], [-7.344, 7.349, 15.747], [-1.991, 1.994, 15.752], [-4.662, 4.663, 15.74], [-5.333, 9.359, 15.736], [0.015, 3.998, 15.731], [-2.662, 6.668, 15.738], [-5.001, 7.009, 17.13], [0.349, 1.658, 17.15], [-2.321, 4.333, 17.136], [-2.989, 9.015, 17.148], [2.354, 3.669, 17.125], [-0.314, 6.338, 17.138], [-5.34, 9.35, 18.511], [0.018, 3.999, 18.52], [-2.66, 6.675, 18.53], [-7.348, 7.343, 18.539], [-1.986, 2.0, 18.548], [-4.666, 4.665, 18.532]]}, "structure_relaxed_in_r2scan": {"lattice_angstrom": [[4.014, 4.014, 0.0], [-8.028, 8.028, 0.0], [-0.911, -3.065, 34.114]], "species": ["Ir", "Ir", "Ir", "Ir", "Ir", "Ir", "Ta", "Ta", "Ir", "Ta", "Ir", "Ir", "Ir", "Ir", "Ir", "Ir", "Ir", "Ir", "Al", "Al", "Al", "Al", "Al", "Al", "As", "As", "As", "As", "Al", "Al", "Al", "Al", "As", "As", "As", "As", "Al", "Al", "Al", "Al", "As", "As", "As", "As", "Al", "Al", "Al", "Al", "As", "As", "As", "As", "Al", "Al", "Al", "Al", "As", "As", "As", "As", "Al", "Al", "Al", "Al", "As", "As", "As", "As", "Al", "Al", "Al", "Al", "As", "As", "As", "As", "Al", "Al", "Al", "Al", "Al", "Al", "Ir", "Ir", "Ir", "Ir", "Ir", "Ir", "Ir", "Ta", "Ir", "Ir", "Ta", "Ta", "Ir", "Ir", "Ir", "Ir", "Ir", "Ir", "Ta", "Ta", "Ta", "Ir", "Ir", "Ir", "Ir", "Ir", "Ir", "Ir", "Ir", "Ir", "Ta", "Ta", "Ta", "Ir", "Ir", "Ir"], "cartesian_positions_angstrom": [[-4.105, 10.078, -14.276], [-3.417, 5.389, -14.274], [-0.751, 2.726, -14.258], [1.256, 4.722, -14.203], [-1.4, 7.4, -14.199], [-6.095, 8.081, -14.19], [-3.736, 7.744, -12.962], [1.614, 2.41, -12.886], [3.569, 4.372, -12.932], [-1.107, 5.038, -12.888], [-1.77, 9.73, -12.905], [-3.029, 3.094, -12.903], [-4.1, 10.016, -11.472], [-3.471, 5.483, -11.476], [-0.594, 2.665, -11.436], [-6.131, 8.05, -11.391], [-1.32, 7.394, -11.323], [1.153, 4.838, -11.293], [3.549, 4.309, -10.463], [-2.957, 3.162, -10.385], [-1.789, 9.82, -10.275], [-3.756, 7.734, -10.268], [-1.219, 5.225, -10.13], [1.711, 2.21, -10.061], [-6.054, 8.04, -8.658], [-1.823, 8.026, -8.612], [1.835, 4.145, -8.587], [-1.956, 3.906, -8.261], [-3.982, 8.039, -7.237], [3.953, 3.986, -7.219], [-3.978, 4.051, -6.996], [0.023, 3.962, -6.958], [0.028, 1.912, -5.663], [-0.003, 6.024, -5.638], [-4.028, 6.1, -5.688], [-4.017, 10.023, -5.752], [-2.007, 10.034, -4.257], [2.007, 2.007, -4.257], [-2.007, 2.007, -4.257], [-2.007, 6.021, -4.257], [-6.021, 8.028, -2.838], [2.007, 4.014, -2.838], [-2.007, 4.014, -2.838], [-2.007, 8.028, -2.838], [0.0, 8.028, -1.419], [-4.014, 8.028, -1.419], [0.0, 0.0, -1.419], [0.0, 4.014, -1.419], [-4.014, 6.021, 0.0], [-4.014, 10.034, 0.0], [0.0, 2.007, 0.0], [0.0, 6.021, 0.0], [-2.007, 2.007, 1.419], [-2.007, 6.021, 1.419], [-2.007, 10.034, 1.419], [2.007, 2.007, 1.419], [-2.007, 4.014, 2.838], [-2.007, 8.028, 2.838], [-6.021, 8.028, 2.838], [2.007, 4.014, 2.838], [0.0, 0.0, 4.257], [0.0, 4.014, 4.257], [-4.014, 4.014, 4.257], [-4.014, 8.028, 4.257], [-0.089, 2.045, 5.69], [0.094, 5.981, 5.689], [-3.975, 6.004, 5.668], [-4.048, 10.05, 5.668], [-6.018, 6.02, 7.037], [1.927, 2.071, 7.05], [-1.921, 5.954, 7.05], [2.009, 6.017, 7.297], [-6.149, 8.08, 8.327], [-1.864, 7.974, 8.324], [-2.0, 4.076, 8.704], [2.02, 3.943, 8.705], [0.011, 4.009, 10.148], [-5.135, 9.171, 10.276], [-2.837, 6.857, 10.283], [-0.742, 8.636, 10.408], [-7.245, 7.393, 10.417], [2.02, 6.011, 10.516], [2.495, 3.575, 11.363], [-2.462, 4.43, 11.373], [0.349, 1.748, 11.56], [-0.317, 6.26, 11.561], [-3.015, 9.102, 11.632], [-4.971, 6.93, 11.628], [2.024, 6.009, 13.004], [0.015, 4.002, 12.958], [-7.312, 7.407, 13.032], [-0.681, 8.628, 13.033], [-5.361, 9.327, 13.025], [-2.632, 6.708, 13.032], [-2.314, 4.332, 14.296], [2.347, 3.674, 14.295], [-2.991, 9.016, 14.394], [-5.005, 7.021, 14.392], [0.345, 1.674, 14.376], [-0.307, 6.33, 14.374], [-7.348, 7.356, 15.716], [-1.99, 1.998, 15.724], [-4.659, 4.663, 15.71], [-5.326, 9.372, 15.741], [0.017, 4.0, 15.712], [-2.666, 6.664, 15.74], [-5.013, 7.009, 17.106], [0.348, 1.662, 17.12], [-2.322, 4.338, 17.109], [-2.983, 9.024, 17.115], [2.355, 3.679, 17.109], [-0.309, 6.335, 17.105], [-5.339, 9.35, 18.49], [0.021, 4.004, 18.498], [-2.661, 6.683, 18.514], [-7.354, 7.34, 18.506], [-1.981, 2.012, 18.497], [-4.662, 4.669, 18.501]]}}, {"contact_face": "(111)", "contact_strains_percent": [3.0, -0.9], "area_angstrom2": 80.6, "formula": "Al43As35Ir55Ta18", "electron_barrier_eV": 1.01, "hole_barrier_eV": 0.99, "interface_energy_J_per_m2": 1.34, "rough_electron_barriers_at_the_semiconductors_upper_and_lower_faces_from_the_field_in_its_middle_eV": [1.12, 0.89], "k_mesh": [6, 2, 1], "largest_force_eV_per_angstrom": 0.022, "relaxation_settled": true, "thickest_mixed_layer_angstrom": 0.5, "contact_atoms": 73, "contact_atoms_over_3.6_angstrom_from_the_semiconductors": 49, "structure_from_the_learned_potential": {"lattice_angstrom": [[4.014, 4.014, 0.0], [-12.041, 8.028, 0.0], [-3.989, 2.196, 35.839]], "species": ["Ta", "Ta", "Ta", "Ir", "Ir", "Ir", "Ir", "Ir", "Ir", "Ir", "Ir", "Ir", "Ta", "Ir", "Ir", "Ir", "Ir", "Ta", "Ta", "Ir", "Ir", "Ir", "Ir", "Ir", "Al", "Al", "Al", "Al", "Al", "Al", "Al", "As", "As", "As", "As", "As", "Al", "Al", "Al", "Al", "Al", "As", "As", "As", "As", "As", "Al", "Al", "Al", "Al", "Al", "As", "As", "As", "As", "As", "Al", "Al", "Al", "Al", "Al", "As", "As", "As", "As", "As", "Al", "Al", "Al", "Al", "Al", "As", "As", "As", "As", "As", "Al", "Al", "Al", "Al", "Al", "As", "As", "As", "As", "As", "Al", "Al", "Al", "Al", "Al", "As", "As", "As", "As", "As", "Ir", "Al", "Al", "Al", "Al", "Al", "Al", "Ir", "Ta", "Ir", "Ta", "Ir", "Ta", "Ir", "Ir", "Ir", "Ir", "Ir", "Ir", "Ir", "Ir", "Ir", "Ir", "Ir", "Ir", "Ir", "Ir", "Ir", "Ta", "Ta", "Ta", "Ir", "Ir", "Ir", "Ta", "Ta", "Ta", "Ir", "Ir", "Ir", "Ir", "Ir", "Ir", "Ir", "Ir", "Ir", "Ta", "Ta", "Ta", "Ir", "Ir", "Ir", "Ir", "Ir", "Ir"], "cartesian_positions_angstrom": [[-2.602, 7.5, -14.58], [-1.258, 2.129, -14.534], [-7.952, 8.861, -14.507], [-7.279, 6.158, -14.639], [0.776, 4.189, -14.625], [-1.926, 4.823, -14.614], [-4.576, 5.506, -14.616], [-3.905, 2.863, -14.612], [-5.238, 8.201, -14.6], [3.48, 3.532, -14.564], [-9.928, 6.862, -14.542], [1.428, 1.519, -14.539], [1.936, 3.166, -12.497], [-6.769, 7.668, -12.427], [-0.791, 3.686, -12.42], [-1.429, 6.363, -12.417], [-6.128, 5.044, -12.41], [-4.754, 9.738, -12.437], [-3.445, 4.403, -12.445], [1.164, 5.718, -12.313], [-7.404, 10.437, -12.3], [-4.179, 7.02, -12.289], [-9.417, 8.426, -12.25], [0.017, 1.123, -12.009], [-2.553, 7.446, -10.555], [-0.6, 5.174, -10.456], [-7.479, 8.79, -10.454], [-5.718, 6.354, -10.322], [-1.56, 2.13, -10.314], [-7.846, 11.523, -10.155], [-10.294, 9.727, -10.1], [2.037, 3.955, -8.729], [-1.804, 3.965, -8.618], [-6.085, 8.099, -8.548], [-5.964, 4.329, -8.467], [-10.138, 7.953, -8.421], [-3.902, 4.044, -7.184], [-3.998, 8.112, -7.136], [0.092, 3.95, -7.1], [-8.026, 7.958, -7.088], [3.922, 3.985, -7.034], [-0.007, 1.989, -5.652], [-8.047, 6.014, -5.636], [-8.048, 9.987, -5.679], [0.044, 6.024, -5.747], [-3.994, 6.048, -5.733], [-6.021, 10.034, -4.257], [-2.007, 6.021, -4.257], [-6.021, 6.021, -4.257], [-10.034, 10.034, -4.257], [-2.007, 2.007, -4.257], [-10.034, 8.028, -2.838], [-2.007, 8.028, -2.838], [-6.021, 8.028, -2.838], [2.007, 4.014, -2.838], [-2.007, 4.014, -2.838], [-4.014, 8.028, -1.419], [0.0, 4.014, -1.419], [-4.014, 4.014, -1.419], [-8.028, 8.028, -1.419], [4.014, 4.014, -1.419], [-8.028, 6.021, 0.0], [0.0, 6.021, 0.0], [-4.014, 6.021, 0.0], [-8.028, 10.034, 0.0], [0.0, 2.007, 0.0], [-2.007, 6.021, 1.419], [2.007, 2.007, 1.419], [-2.007, 2.007, 1.419], [-6.021, 6.021, 1.419], [-6.021, 10.034, 1.419], [-2.007, 8.028, 2.838], [2.007, 4.014, 2.838], [-2.007, 4.014, 2.838], [-6.021, 8.028, 2.838], [-10.034, 8.028, 2.838], [0.0, 4.014, 4.257], [-8.028, 8.028, 4.257], [4.014, 4.014, 4.257], [-4.014, 4.014, 4.257], [-4.014, 8.028, 4.257], [0.036, 6.026, 5.665], [-8.045, 10.035, 5.692], [-0.014, 1.977, 5.742], [-4.003, 6.011, 5.658], [-8.053, 6.049, 5.67], [-6.022, 6.038, 7.035], [-1.972, 5.934, 7.036], [-6.041, 10.079, 7.109], [-2.048, 1.854, 7.177], [-10.019, 9.987, 7.166], [-2.241, 8.011, 8.338], [-1.838, 3.948, 8.446], [-5.87, 8.049, 8.528], [1.966, 3.894, 8.692], [-9.928, 8.0, 8.682], [-3.97, 8.744, 10.036], [-0.022, 0.117, 10.088], [-7.863, 7.207, 10.127], [0.02, 3.304, 10.264], [-6.473, 9.657, 10.391], [-2.256, 5.25, 10.39], [-5.235, 4.335, 10.437], [-0.362, 1.534, 12.101], [-4.398, 7.49, 12.254], [-7.755, 10.863, 12.202], [-9.741, 8.872, 12.311], [-6.406, 5.565, 12.256], [-3.015, 2.185, 12.339], [-9.006, 6.193, 12.269], [-1.707, 6.814, 12.28], [1.661, 3.542, 12.254], [-3.708, 4.85, 12.284], [-7.078, 8.184, 12.311], [-1.014, 4.22, 12.323], [-11.269, 8.42, 14.442], [2.139, 5.106, 14.469], [-9.249, 10.398, 14.476], [-8.632, 7.732, 14.496], [-2.579, 3.722, 14.509], [-5.915, 7.08, 14.509], [-0.54, 5.761, 14.521], [-3.921, 9.052, 14.506], [-3.25, 6.405, 14.521], [0.147, 3.066, 14.423], [-5.273, 4.409, 14.463], [-6.576, 9.767, 14.456], [-4.792, 5.944, 16.758], [0.559, 4.616, 16.752], [-10.158, 7.294, 16.732], [-2.123, 5.28, 16.799], [3.222, 3.948, 16.79], [-7.47, 6.614, 16.77], [-2.785, 7.951, 16.754], [-1.438, 2.613, 16.748], [-8.141, 9.298, 16.728], [-4.124, 3.28, 16.764], [1.221, 1.943, 16.746], [-5.468, 8.628, 16.743], [-1.652, 6.837, 19.001], [-0.322, 1.49, 18.997], [-7.014, 8.17, 18.977], [-2.977, 2.166, 18.95], [-9.684, 8.851, 18.932], [-4.336, 7.513, 18.94], [-3.671, 4.82, 19.018], [1.678, 3.495, 19.01], [-9.031, 6.166, 18.986], [-0.984, 4.165, 19.022], [-7.688, 10.844, 18.971], [-6.338, 5.485, 18.991]]}, "structure_relaxed_in_r2scan": {"lattice_angstrom": [[4.014, 4.014, 0.0], [-12.041, 8.028, 0.0], [-3.985, 2.182, 35.794]], "species": ["Ta", "Ta", "Ta", "Ir", "Ir", "Ir", "Ir", "Ir", "Ir", "Ir", "Ir", "Ir", "Ta", "Ir", "Ir", "Ir", "Ir", "Ta", "Ta", "Ir", "Ir", "Ir", "Ir", "Ir", "Al", "Al", "Al", "Al", "Al", "Al", "Al", "As", "As", "As", "As", "As", "Al", "Al", "Al", "Al", "Al", "As", "As", "As", "As", "As", "Al", "Al", "Al", "Al", "Al", "As", "As", "As", "As", "As", "Al", "Al", "Al", "Al", "Al", "As", "As", "As", "As", "As", "Al", "Al", "Al", "Al", "Al", "As", "As", "As", "As", "As", "Al", "Al", "Al", "Al", "Al", "As", "As", "As", "As", "As", "Al", "Al", "Al", "Al", "Al", "As", "As", "As", "As", "As", "Ir", "Al", "Al", "Al", "Al", "Al", "Al", "Ir", "Ta", "Ir", "Ta", "Ir", "Ta", "Ir", "Ir", "Ir", "Ir", "Ir", "Ir", "Ir", "Ir", "Ir", "Ir", "Ir", "Ir", "Ir", "Ir", "Ir", "Ta", "Ta", "Ta", "Ir", "Ir", "Ir", "Ta", "Ta", "Ta", "Ir", "Ir", "Ir", "Ir", "Ir", "Ir", "Ir", "Ir", "Ir", "Ta", "Ta", "Ta", "Ir", "Ir", "Ir", "Ir", "Ir", "Ir"], "cartesian_positions_angstrom": [[-2.581, 7.514, -14.534], [-1.244, 2.144, -14.496], [-7.916, 8.862, -14.486], [-7.265, 6.174, -14.633], [0.801, 4.177, -14.613], [-1.899, 4.826, -14.614], [-4.569, 5.502, -14.622], [-3.888, 2.86, -14.612], [-5.219, 8.209, -14.598], [3.487, 3.535, -14.551], [-9.907, 6.888, -14.558], [1.452, 1.524, -14.524], [1.928, 3.161, -12.493], [-6.746, 7.681, -12.418], [-0.784, 3.707, -12.389], [-1.413, 6.371, -12.421], [-6.109, 5.069, -12.396], [-4.75, 9.742, -12.465], [-3.436, 4.395, -12.487], [1.185, 5.725, -12.302], [-7.381, 10.446, -12.33], [-4.16, 7.022, -12.295], [-9.404, 8.446, -12.241], [0.028, 1.123, -12.004], [-2.52, 7.461, -10.562], [-0.597, 5.196, -10.444], [-7.494, 8.796, -10.469], [-5.708, 6.403, -10.312], [-1.546, 2.124, -10.292], [-7.781, 11.513, -10.171], [-10.254, 9.681, -10.082], [2.074, 3.958, -8.737], [-1.813, 3.972, -8.606], [-6.106, 8.111, -8.526], [-5.976, 4.36, -8.457], [-10.143, 7.947, -8.379], [-3.911, 4.036, -7.174], [-4.01, 8.111, -7.136], [0.083, 3.947, -7.106], [-8.028, 7.953, -7.066], [3.933, 3.988, -7.009], [-0.008, 1.997, -5.642], [-8.05, 6.005, -5.629], [-8.049, 9.982, -5.664], [0.041, 6.015, -5.739], [-3.996, 6.048, -5.732], [-6.021, 10.034, -4.257], [-2.007, 6.021, -4.257], [-6.021, 6.021, -4.257], [-10.034, 10.034, -4.257], [-2.007, 2.007, -4.257], [-10.034, 8.028, -2.838], [-2.007, 8.028, -2.838], [-6.021, 8.028, -2.838], [2.007, 4.014, -2.838], [-2.007, 4.014, -2.838], [-4.014, 8.028, -1.419], [0.0, 4.014, -1.419], [-4.014, 4.014, -1.419], [-8.028, 8.028, -1.419], [4.014, 4.014, -1.419], [-8.028, 6.021, 0.0], [0.0, 6.021, 0.0], [-4.014, 6.021, 0.0], [-8.028, 10.034, 0.0], [0.0, 2.007, 0.0], [-2.007, 6.021, 1.419], [2.007, 2.007, 1.419], [-2.007, 2.007, 1.419], [-6.021, 6.021, 1.419], [-6.021, 10.034, 1.419], [-2.007, 8.028, 2.838], [2.007, 4.014, 2.838], [-2.007, 4.014, 2.838], [-6.021, 8.028, 2.838], [-10.034, 8.028, 2.838], [0.0, 4.014, 4.257], [-8.028, 8.028, 4.257], [4.014, 4.014, 4.257], [-4.014, 4.014, 4.257], [-4.014, 8.028, 4.257], [0.033, 6.028, 5.654], [-8.047, 10.036, 5.68], [-0.015, 1.976, 5.733], [-4.0, 6.01, 5.66], [-8.052, 6.048, 5.663], [-6.024, 6.056, 7.037], [-1.965, 5.955, 7.036], [-6.044, 10.096, 7.095], [-2.058, 1.861, 7.168], [-10.019, 9.976, 7.159], [-2.225, 8.034, 8.342], [-1.819, 3.954, 8.424], [-5.918, 8.075, 8.506], [1.97, 3.887, 8.667], [-9.938, 7.996, 8.676], [-4.006, 8.767, 9.991], [-0.045, 0.081, 10.094], [-7.839, 7.208, 10.144], [-0.006, 3.296, 10.249], [-6.47, 9.659, 10.427], [-2.252, 5.211, 10.401], [-5.242, 4.346, 10.456], [-0.324, 1.537, 12.114], [-4.391, 7.533, 12.254], [-7.75, 10.88, 12.221], [-9.724, 8.883, 12.33], [-6.424, 5.562, 12.259], [-3.022, 2.204, 12.377], [-9.002, 6.19, 12.286], [-1.705, 6.816, 12.285], [1.679, 3.554, 12.275], [-3.698, 4.865, 12.288], [-7.081, 8.186, 12.322], [-0.994, 4.233, 12.309], [-11.262, 8.419, 14.465], [2.135, 5.098, 14.487], [-9.25, 10.404, 14.466], [-8.637, 7.742, 14.51], [-2.569, 3.722, 14.508], [-5.904, 7.068, 14.506], [-0.54, 5.757, 14.53], [-3.919, 9.051, 14.509], [-3.244, 6.414, 14.54], [0.138, 3.07, 14.394], [-5.272, 4.406, 14.416], [-6.573, 9.761, 14.424], [-4.799, 5.93, 16.738], [0.561, 4.61, 16.737], [-10.159, 7.28, 16.719], [-2.118, 5.287, 16.788], [3.233, 3.956, 16.778], [-7.465, 6.622, 16.758], [-2.766, 7.973, 16.736], [-1.429, 2.621, 16.735], [-8.127, 9.311, 16.722], [-4.114, 3.28, 16.746], [1.233, 1.945, 16.725], [-5.458, 8.628, 16.727], [-1.629, 6.841, 18.978], [-0.296, 1.493, 18.973], [-6.993, 8.172, 18.957], [-2.969, 2.152, 18.926], [-9.672, 8.834, 18.906], [-4.323, 7.494, 18.907], [-3.666, 4.805, 18.998], [1.686, 3.478, 18.981], [-9.024, 6.147, 18.961], [-0.973, 4.159, 18.988], [-7.672, 10.838, 18.958], [-6.327, 5.48, 18.973]]}}], "notes_on_the_results": {"notes": ["the search could add or remove atoms at the chemical potentials given, as if from a reservoir, and the interface energy includes what that gained; had the two crystals been their only source, with pure elements left over, the same cells would give 1.87 J/m², or less if those elements reacted in turn"]}, "run_times": ["structure search with the learned potential PET-MAD, 4 runs (118 to 154 atoms): 642 to 789 s each on 16 vCPUs (AMD EPYC).", "r²SCAN relaxation in our DFT code, 4 runs (118 to 154 atoms): 145 to 234 s each on 16 vCPUs (AMD EPYC).", "r²SCAN single point in our DFT code (129 atoms): 1,151 s on 16 vCPUs (AMD EPYC).", "r²SCAN single point in our DFT code, 3 runs (118 to 154 atoms): 137 to 255 s each on 16 vCPUs (AMD EPYC)."]}